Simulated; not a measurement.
{"formula": "Cs2PdPt3O6", "space_group": "R-3m", "property": "electric field gradients and quadrupole couplings", "method": {"name": "r²SCAN", "program": "dft", "known_error": "In our tests on 74 crystals, 83 quadrupole couplings of various elements lay typically 10% from the measured ones, and within 25% four times in five, though small ones can be far off."}, "notes": ["The gradients are for atoms at rest. Vzz is the tensor's principal value of largest size. A coupling is the size of eQVzz/h, for the isotope's tabulated quadrupole moment Q (Stone, IAEA, INDC(NDS)-0833, 2021).", "Spin–orbit coupling is left out, which can move the gradients at and beside Pt. In our tests it moved some heavy elements' by next to nothing, and Bi's in Bi₂Se₃ by over half.", "The remaining notes are on the crystal's structure and ground state.", "With spin–orbit coupling a gap in r²SCAN is usually too narrow, so it needn't be nearer the real one than the gap without."], "caution": "Some of these results are doubtful; see the notes after them.", "structure": {"cell": {"a": 6.264, "c": 19.402}, "sites": [["Cs", "6c", 0, 0, 0.1791], ["Pd", "3a", 0, 0, 0], ["Pt", "9e", 0.5, 0, 0], ["O", "18h", 0.1652, 0.8348, 0.6174]], "relaxed_in": "r²SCAN", "starting_structure": "a calculated one, made by putting other elements into a structure from the Materials Project or the Crystallography Open Database and relaxing it with the learned potential PET-OMat"}, "values": {"sites": {"Cs": {"Vzz_1e21_V_per_m2": -16.7, "asymmetry": 0.0, "isotope": "133Cs", "quadrupole_coupling_size_MHz": 1.39, "highest_NQR_line_MHz": 0.297}, "Pd": {"Vzz_1e21_V_per_m2": null}, "Pt": {"Vzz_1e21_V_per_m2": null}, "O": {"Vzz_1e21_V_per_m2": -5.76, "asymmetry": 0.44, "Vzz_axis": "at 59° to its shortest bond (to Pt)", "isotope": "17O", "quadrupole_coupling_size_MHz": 3.56, "highest_NQR_line_MHz": 1.03}}}, "ground_state": {"method": "r²SCAN", "program": "dft", "energy_above_hull_meV_per_atom": 66, "magnetic_order": "none"}, "notes_on_the_results": {"notes": ["In 10²¹ V/m², Vzz comes out as −0.01 (asymmetry 0.00) at Pd and −11.3 (asymmetry 0.70) at Pt. That isn't given as a value, since it's what is left of large parts that cancel, on which our codes have disagreed.", "By Löwdin's projections, O's p orbital along the axis of Vzz holds 1.71 electrons, and the two across it 1.58 each on average. These counts move charge from anions to cations, so they compare only between sites with like neighbours, and to about 0.03 electron. In our tests an imbalance of under 0.2 electron followed the gradient poorly.", "The remaining notes are on the crystal's structure and ground state.", "In r²SCAN, a gap as narrow as this crystal's is often half the real one, or less."]}, "run_times": {"this_property": ["r²SCAN single point with electric field gradients (12 atoms, 196 k-points): 15 s on 4 vCPUs (Intel Xeon).", "r²SCAN single point (12 atoms, 196 k-points): 17 s on 4 vCPUs (Intel Xeon).", "Together these used 2.1 vCPU-minutes."]}}